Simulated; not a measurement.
{"material": "amorphous Hf₀.₈Al₀.₂O₁.₉ on 3C-SiC", "family": "amorphous insulators on silicon, germanium and other cubic channels", "design": {"channel": "3C-SiC", "host": "Hf", "guest": "Al", "share": 0.2, "nitrogen": 0}, "what": "one periodic stack of amorphous Hf₀.₈Al₀.₂O₁.₉ and 3C-SiC(001), with two interfaces", "formula": "Al6Hf24C60O77Si70", "method": "A stack is periodic, with two abrupt interfaces on 3C-SiC(001), and has no native oxide, interlayer, hydrogen or fixed charge. Both of the channel's faces end in Si. The insulator has just enough extra anions to take the electrons of the faces' cut bonds. The insulator was melted and quenched between the faces by the learned potential PET-MAD, with every mass set to 25 u, under restraints that keep the channel whole, its back bonds free of anions, the anions apart and the film unpolarised. Then r²SCAN relaxed it for up to about eight steps at one k-point, with the channel's inner planes held, and lined up the two sides by the potentials at their atoms. The insulator's edges are medians over 6 cells of the glass alone, which PET-MAD quenched and r²SCAN relaxed. They are from PBE0 with 1/ε∞ of exact exchange, in one snapshot of PET-MAD's zero-point and 300 K vibrations. The channel's edges are HSE06's at r²SCAN's lattice, with the valence edge raised as spin–orbit coupling raises r²SCAN's. The code is our DFT code, but for the channel's lattice and spin–orbit shift and the glass's ε∞, which are VASP's.", "check_against_measurements": {"summary": "This method failed its check, against internal photoemission from one group on 12 channels and photoemission from seven groups on silicon. Between channels, a change in the insulator's conduction edge over the channel's valence edge was 0.68 eV off (root mean square), where 0.5 was allowed and predicting no change gives 0.70. A change of insulator was 0.69 eV off for electrons, against 0.64, and 0.87 for holes, against 0.92. Without silica, both were about twice as far off as predicting no change. Against internal photoemission, the conduction edges of insulators other than silica lay 0.5 eV too low on silicon, on average, and 0.5 eV too high on germanium. Barriers for holes were 0.7 eV too high on average, and Al₂O₃'s and HfO₂'s on silicon 0.9 to 2.3 eV too high. Nine of the alloy channels weren't compared, SiGe among them. The channel's gap, which the barrier for electrons subtracts, is unchecked, as are the density, the permittivity and the bonds.", "properties": {}}, "caveats": ["The potential feels no long-range field, and it sets where the ions near the interface end up, and so the interface's dipole. Melting eight pairs again in r²SCAN moved their mean barriers by up to 0.7 eV, and the standard errors leave that out.", "A stack has a gap if r²SCAN gives it over 0.3 eV at its one k-point. The others are averaged in, and the mean is unsound if they are the majority.", "By our own rule, a cell is partly crystallised if its cations' strongest Bragg peak is over half a perfect crystal's. Glassy ones have 0.15 to 0.4 of it, and some lie between.", "The hybrid's gaps of these glasses can miss those of real films by about 2 eV either way. Silica's is 9.9 eV against a measured 8.9 (Afanas'ev and Stesmans, 2000)."], "this_stack": {"electron_barrier_ev": 2.958, "hole_barrier_ev": 1.211, "r2scan_gap_at_one_k_point_ev": 2.673}, "mean_of_all_stacks": {"electron_barrier_ev": 2.66, "hole_barrier_ev": 1.508, "percent_with_a_gap": 100.0}, "partly_crystallised": false, "strongest_bragg_peak_of_the_cations": 0.481, "mean_atom_of_the_channel_faces": {"bonds_to_insulator_anions": 2.0, "bonds_to_insulator_cations": 0.0, "bonds_along_the_face": 0.0, "share_with_under_four_bonds": 0.0}, "largest_force_left_ev_angstrom": 0.051, "quench_ps": 13.8, "structure_from_learned_potential": {"lattice_angstrom": [[8.708, 4.354, 0.0], [-4.354, 8.708, 0.0], [0.0, 0.0, 29.995]], "sites_fractional": [["Si", 0.0183, 0.0253, 0.4432], ["Si", 0.3159, 0.1066, 0.4311], ["Si", 0.1789, 0.3961, 0.4303], ["Si", 0.4688, 0.4868, 0.4409], ["Si", 0.3941, 0.7991, 0.433], ["Si", 0.677, 0.8918, 0.4344], ["Si", 0.6021, 0.2009, 0.4332], ["Si", 0.8908, 0.3017, 0.4324], ["Si", 0.8279, 0.6145, 0.4385], ["Si", 0.1109, 0.7076, 0.4321], ["C", 0.2489, 0.2511, 0.3967], ["C", 0.3515, 0.951, 0.3975], ["C", 0.4473, 0.6425, 0.4017], ["C", 0.5449, 0.354, 0.401], ["C", 0.6476, 0.0483, 0.3985], ["C", 0.7498, 0.7488, 0.4003], ["C", 0.8482, 0.4574, 0.4002], ["C", 0.9489, 0.1495, 0.4002], ["C", 0.05, 0.8634, 0.4025], ["C", 0.148, 0.5525, 0.3968], ["Si", 0.098, 0.1981, 0.3619], ["Si", 0.1987, 0.9036, 0.3629], ["Si", 0.3004, 0.5983, 0.3622], ["Si", 0.3999, 0.3019, 0.3619], ["Si", 0.5007, 0.0, 0.3615], ["Si", 0.6005, 0.6952, 0.3641], ["Si", 0.6973, 0.4047, 0.364], ["Si", 0.7999, 0.097, 0.3632], ["Si", 0.8995, 0.805, 0.3643], ["Si", 0.9971, 0.5016, 0.3618], ["C", 0.15, 0.05, 0.3266], ["C", 0.45, 0.15, 0.3266], ["C", 0.35, 0.45, 0.3266], ["C", 0.65, 0.55, 0.3266], ["C", 0.55, 0.85, 0.3266], ["C", 0.85, 0.95, 0.3266], ["C", 0.75, 0.25, 0.3266], ["C", 0.05, 0.35, 0.3266], ["C", 0.95, 0.65, 0.3266], ["C", 0.25, 0.75, 0.3266], ["Si", 0.0, 0.0, 0.2903], ["Si", 0.3, 0.1, 0.2903], ["Si", 0.2, 0.4, 0.2903], ["Si", 0.5, 0.5, 0.2903], ["Si", 0.4, 0.8, 0.2903], ["Si", 0.7, 0.9, 0.2903], ["Si", 0.6, 0.2, 0.2903], ["Si", 0.9, 0.3, 0.2903], ["Si", 0.8, 0.6, 0.2903], ["Si", 0.1, 0.7, 0.2903], ["C", 0.25, 0.25, 0.254], ["C", 0.35, 0.95, 0.254], ["C", 0.45, 0.65, 0.254], ["C", 0.55, 0.35, 0.254], ["C", 0.65, 0.05, 0.254], ["C", 0.75, 0.75, 0.254], ["C", 0.85, 0.45, 0.254], ["C", 0.95, 0.15, 0.254], ["C", 0.05, 0.85, 0.254], ["C", 0.15, 0.55, 0.254], ["Si", 0.1, 0.2, 0.2177], ["Si", 0.2, 0.9, 0.2177], ["Si", 0.3, 0.6, 0.2177], ["Si", 0.4, 0.3, 0.2177], ["Si", 0.5, 1.0, 0.2177], ["Si", 0.6, 0.7, 0.2177], ["Si", 0.7, 0.4, 0.2177], ["Si", 0.8, 0.1, 0.2177], ["Si", 0.9, 0.8, 0.2177], ["Si", 1.0, 0.5, 0.2177], ["C", 0.15, 0.05, 0.1815], ["C", 0.45, 0.15, 0.1815], ["C", 0.35, 0.45, 0.1815], ["C", 0.65, 0.55, 0.1815], ["C", 0.55, 0.85, 0.1815], ["C", 0.85, 0.95, 0.1815], ["C", 0.75, 0.25, 0.1815], ["C", 0.05, 0.35, 0.1815], ["C", 0.95, 0.65, 0.1815], ["C", 0.25, 0.75, 0.1815], ["Si", 0.0, 0.0, 0.1452], ["Si", 0.3, 0.1, 0.1452], ["Si", 0.2, 0.4, 0.1452], ["Si", 0.5, 0.5, 0.1452], ["Si", 0.4, 0.8, 0.1452], ["Si", 0.7, 0.9, 0.1452], ["Si", 0.6, 0.2, 0.1452], ["Si", 0.9, 0.3, 0.1452], ["Si", 0.8, 0.6, 0.1452], ["Si", 0.1, 0.7, 0.1452], ["C", 0.25, 0.25, 0.1089], ["C", 0.35, 0.95, 0.1089], ["C", 0.45, 0.65, 0.1089], ["C", 0.55, 0.35, 0.1089], ["C", 0.65, 0.05, 0.1089], ["C", 0.75, 0.75, 0.1089], ["C", 0.85, 0.45, 0.1089], ["C", 0.95, 0.15, 0.1089], ["C", 0.05, 0.85, 0.1089], ["C", 0.15, 0.55, 0.1089], ["Si", 0.0989, 0.2006, 0.0733], ["Si", 0.2055, 0.8986, 0.0719], ["Si", 0.3016, 0.6003, 0.0729], ["Si", 0.4, 0.3012, 0.0743], ["Si", 0.4954, 0.9988, 0.0716], ["Si", 0.5986, 0.7002, 0.072], ["Si", 0.7058, 0.3998, 0.0715], ["Si", 0.8013, 0.1003, 0.0732], ["Si", 0.899, 0.7974, 0.0733], ["Si", 0.9955, 0.4983, 0.0711], ["C", 0.1526, 0.052, 0.0378], ["C", 0.4488, 0.1556, 0.0373], ["C", 0.351, 0.4488, 0.0376], ["C", 0.655, 0.5503, 0.0359], ["C", 0.5418, 0.8488, 0.0331], ["C", 0.849, 0.9483, 0.0387], ["C", 0.757, 0.2483, 0.0338], ["C", 0.0473, 0.3463, 0.034], ["C", 0.9453, 0.6493, 0.0345], ["C", 0.2555, 0.7465, 0.0338], ["Si", 0.0061, 0.9806, 0.0049], ["Si", 0.2923, 0.1293, 0.0026], ["Si", 0.1974, 0.412, 0.0021], ["Si", 0.509, 0.4816, 0.0034], ["Si", 0.406, 0.7657, 0.9923], ["Si", 0.6956, 0.9136, 0.0026], ["Si", 0.6009, 0.1984, 0.0018], ["Si", 0.9136, 0.2645, 0.9943], ["Si", 0.7881, 0.6276, 0.9959], ["Si", 0.1001, 0.6964, 0.0014], ["Hf", 0.8031, 0.0497, 0.7992], ["O", 0.9789, 0.6577, 0.4601], ["O", 0.9637, 0.2718, 0.6884], ["O", 0.7887, 0.9277, 0.4706], ["O", 0.8005, 0.0345, 0.7338], ["Hf", 0.0237, 0.0972, 0.6507], ["O", 0.9059, 0.3208, 0.9444], ["O", 0.1502, 0.553, 0.9746], ["O", 0.2052, 0.9346, 0.8003], ["Hf", 0.2348, 0.7767, 0.5726], ["O", 0.7742, 0.1167, 0.8737], ["O", 0.0978, 0.4777, 0.6691], ["O", 0.2961, 0.2794, 0.8209], ["O", 0.4796, 0.4169, 0.7695], ["Hf", 0.0421, 0.4633, 0.5942], ["O", 0.3565, 0.486, 0.8819], ["O", 0.0358, 0.2174, 0.5943], ["O", 0.3118, 0.5816, 0.7314], ["O", 0.1281, 0.3881, 0.535], ["O", 0.4806, 0.9441, 0.6735], ["O", 0.8102, 0.11, 0.6357], ["O", 0.7471, 0.5964, 0.4836], ["O", 0.5515, 0.3405, 0.9749], ["Hf", 0.0602, 0.7948, 0.8324], ["O", 0.7421, 0.5396, 0.7326], ["O", 0.961, 0.109, 0.9746], ["O", 0.8948, 0.8776, 0.8109], ["O", 0.412, 0.872, 0.8626], ["Hf", 0.5273, 0.7744, 0.6319], ["Hf", 0.4297, 0.8866, 0.7954], ["Hf", 0.1733, 0.1457, 0.7843], ["Hf", 0.9439, 0.2316, 0.8854], ["O", 0.5666, 0.1872, 0.7121], ["Hf", 0.285, 0.97, 0.9037], ["O", 0.8862, 0.5747, 0.6336], ["Hf", 0.8759, 0.7766, 0.6129], ["O", 0.4414, 0.1447, 0.8864], ["O", 0.9846, 0.1574, 0.8139], ["Al", 0.0032, 0.5063, 0.8494], ["O", 0.1804, 0.0708, 0.4619], ["Al", 0.1341, 0.3253, 0.704], ["O", 0.1603, 0.1251, 0.7143], ["Al", 0.8099, 0.004, 0.523], ["O", 0.8486, 0.4135, 0.8619], ["O", 0.3087, 0.7208, 0.6327], ["Al", 0.7899, 0.5662, 0.8935], ["O", 0.3096, 0.4372, 0.4619], ["Hf", 0.6766, 0.5325, 0.542], ["O", 0.315, 0.3261, 0.6859], ["Hf", 0.4432, 0.6703, 0.8834], ["Hf", 0.287, 0.4891, 0.7912], ["O", 0.8674, 0.8827, 0.5594], ["O", 0.4392, 0.8793, 0.5792], ["O", 0.0072, 0.8982, 0.6451], ["O", 0.5324, 0.8459, 0.4601], ["Hf", 0.5483, 0.5958, 0.7381], ["Hf", 0.3735, 0.1234, 0.6892], ["O", 0.2505, 0.7566, 0.4593], ["Hf", 0.2895, 0.2956, 0.8872], ["O", 0.1946, 0.982, 0.5552], ["O", 0.5219, 0.4865, 0.4921], ["Al", 0.5216, 0.2403, 0.7668], ["Hf", 0.345, 0.4365, 0.5397], ["O", 0.1492, 0.1334, 0.8931], ["O", 0.7063, 0.3643, 0.6527], ["O", 0.1007, 0.3813, 0.8751], ["O", 0.3307, 0.0228, 0.9658], ["O", 0.37, 0.7971, 0.9397], ["O", 0.3245, 0.214, 0.5387], ["O", 0.7465, 0.2536, 0.4585], ["O", 0.9336, 0.6576, 0.8713], ["O", 0.3968, 0.6666, 0.8137], ["O", 0.8261, 0.4094, 0.5652], ["O", 0.6588, 0.6844, 0.585], ["O", 0.5209, 0.157, 0.6252], ["O", 0.2613, 0.4543, 0.6023], ["O", 0.3876, 0.0978, 0.7629], ["O", 0.6477, 0.0555, 0.9753], ["O", 0.2481, 0.0863, 0.6348], ["O", 0.8006, 0.5444, 0.9511], ["Hf", 0.1175, 0.1739, 0.5346], ["O", 0.5407, 0.7925, 0.75], ["O", 0.0586, 0.6658, 0.5787], ["Hf", 0.6821, 0.0352, 0.6816], ["O", 0.7433, 0.78, 0.9745], ["O", 0.6409, 0.2178, 0.8083], ["O", 0.054, 0.8424, 0.9771], ["O", 0.5403, 0.3956, 0.5693], ["Al", 0.5978, 0.1199, 0.8572], ["Hf", 0.6895, 0.2553, 0.5959], ["O", 0.4672, 0.6123, 0.9731], ["O", 0.7162, 0.8409, 0.6541], ["O", 0.6974, 0.122, 0.5452], ["Hf", 0.3059, 0.5325, 0.6646], ["O", 0.1434, 0.3563, 0.7609], ["O", 0.0393, 0.3432, 0.4571], ["O", 0.6324, 0.6338, 0.8801], ["O", 0.1332, 0.8483, 0.889], ["O", 0.5126, 0.5995, 0.6716], ["O", 0.4569, 0.1525, 0.4586], ["Hf", 0.3811, 0.0726, 0.5844], ["O", 0.9657, 0.0778, 0.4953], ["Hf", 0.8463, 0.4512, 0.6844], ["O", 0.6042, 0.9731, 0.8193], ["O", 0.2498, 0.2765, 0.9722], ["O", 0.1106, 0.5959, 0.8114], ["O", 0.3283, 0.64, 0.5375]]}, "structure_after_r2scan": {"lattice_angstrom": [[8.708, 4.354, 0.0], [-4.354, 8.708, 0.0], [0.0, 0.0, 29.995]], "sites_fractional": [["Si", 0.0202, 0.0255, 0.443], ["Si", 0.3167, 0.1062, 0.4311], ["Si", 0.1802, 0.3962, 0.4306], ["Si", 0.4706, 0.4848, 0.4414], ["Si", 0.3939, 0.7981, 0.433], ["Si", 0.6775, 0.8917, 0.4352], ["Si", 0.6027, 0.2004, 0.4332], ["Si", 0.892, 0.3015, 0.4325], ["Si", 0.8265, 0.6138, 0.4384], ["Si", 0.1101, 0.707, 0.4323], ["C", 0.2494, 0.251, 0.3969], ["C", 0.3517, 0.9505, 0.3975], ["C", 0.4476, 0.6415, 0.4019], ["C", 0.5455, 0.3533, 0.4008], ["C", 0.6484, 0.0476, 0.3988], ["C", 0.7497, 0.7493, 0.4005], ["C", 0.8486, 0.4569, 0.4001], ["C", 0.9497, 0.1494, 0.4002], ["C", 0.05, 0.8635, 0.4027], ["C", 0.1481, 0.5523, 0.397], ["Si", 0.0987, 0.1983, 0.3622], ["Si", 0.1988, 0.9037, 0.3631], ["Si", 0.3006, 0.5979, 0.3625], ["Si", 0.4001, 0.3019, 0.3621], ["Si", 0.5011, 0.9998, 0.3618], ["Si", 0.6004, 0.6953, 0.3644], ["Si", 0.6977, 0.4043, 0.3641], ["Si", 0.8002, 0.0968, 0.3635], ["Si", 0.8994, 0.805, 0.3646], ["Si", 0.9974, 0.5016, 0.3621], ["C", 0.15, 0.05, 0.3266], ["C", 0.45, 0.15, 0.3266], ["C", 0.35, 0.45, 0.3266], ["C", 0.65, 0.55, 0.3266], ["C", 0.55, 0.85, 0.3266], ["C", 0.85, 0.95, 0.3266], ["C", 0.75, 0.25, 0.3266], ["C", 0.05, 0.35, 0.3266], ["C", 0.95, 0.65, 0.3266], ["C", 0.25, 0.75, 0.3266], ["Si", 0.0, 0.0, 0.2903], ["Si", 0.3, 0.1, 0.2903], ["Si", 0.2, 0.4, 0.2903], ["Si", 0.5, 0.5, 0.2903], ["Si", 0.4, 0.8, 0.2903], ["Si", 0.7, 0.9, 0.2903], ["Si", 0.6, 0.2, 0.2903], ["Si", 0.9, 0.3, 0.2903], ["Si", 0.8, 0.6, 0.2903], ["Si", 0.1, 0.7, 0.2903], ["C", 0.25, 0.25, 0.254], ["C", 0.35, 0.95, 0.254], ["C", 0.45, 0.65, 0.254], ["C", 0.55, 0.35, 0.254], ["C", 0.65, 0.05, 0.254], ["C", 0.75, 0.75, 0.254], ["C", 0.85, 0.45, 0.254], ["C", 0.95, 0.15, 0.254], ["C", 0.05, 0.85, 0.254], ["C", 0.15, 0.55, 0.254], ["Si", 0.1, 0.2, 0.2177], ["Si", 0.2, 0.9, 0.2177], ["Si", 0.3, 0.6, 0.2177], ["Si", 0.4, 0.3, 0.2177], ["Si", 0.5, 1.0, 0.2177], ["Si", 0.6, 0.7, 0.2177], ["Si", 0.7, 0.4, 0.2177], ["Si", 0.8, 0.1, 0.2177], ["Si", 0.9, 0.8, 0.2177], ["Si", 1.0, 0.5, 0.2177], ["C", 0.15, 0.05, 0.1815], ["C", 0.45, 0.15, 0.1815], ["C", 0.35, 0.45, 0.1815], ["C", 0.65, 0.55, 0.1815], ["C", 0.55, 0.85, 0.1815], ["C", 0.85, 0.95, 0.1815], ["C", 0.75, 0.25, 0.1815], ["C", 0.05, 0.35, 0.1815], ["C", 0.95, 0.65, 0.1815], ["C", 0.25, 0.75, 0.1815], ["Si", 0.0, 0.0, 0.1452], ["Si", 0.3, 0.1, 0.1452], ["Si", 0.2, 0.4, 0.1452], ["Si", 0.5, 0.5, 0.1452], ["Si", 0.4, 0.8, 0.1452], ["Si", 0.7, 0.9, 0.1452], ["Si", 0.6, 0.2, 0.1452], ["Si", 0.9, 0.3, 0.1452], ["Si", 0.8, 0.6, 0.1452], ["Si", 0.1, 0.7, 0.1452], ["C", 0.25, 0.25, 0.1089], ["C", 0.35, 0.95, 0.1089], ["C", 0.45, 0.65, 0.1089], ["C", 0.55, 0.35, 0.1089], ["C", 0.65, 0.05, 0.1089], ["C", 0.75, 0.75, 0.1089], ["C", 0.85, 0.45, 0.1089], ["C", 0.95, 0.15, 0.1089], ["C", 0.05, 0.85, 0.1089], ["C", 0.15, 0.55, 0.1089], ["Si", 0.0991, 0.1995, 0.0733], ["Si", 0.2059, 0.8981, 0.0716], ["Si", 0.3022, 0.5999, 0.0726], ["Si", 0.4002, 0.2999, 0.0742], ["Si", 0.4959, 0.9976, 0.0715], ["Si", 0.5991, 0.6992, 0.0719], ["Si", 0.7062, 0.399, 0.0715], ["Si", 0.802, 0.0998, 0.0729], ["Si", 0.8993, 0.7971, 0.0732], ["Si", 0.9962, 0.4977, 0.0712], ["C", 0.1522, 0.0511, 0.0378], ["C", 0.4493, 0.1538, 0.0375], ["C", 0.3513, 0.4472, 0.0381], ["C", 0.6557, 0.5489, 0.036], ["C", 0.5432, 0.8474, 0.0334], ["C", 0.8498, 0.9475, 0.0387], ["C", 0.7579, 0.2479, 0.0337], ["C", 0.0482, 0.3452, 0.0346], ["C", 0.9462, 0.6486, 0.035], ["C", 0.2572, 0.7465, 0.0333], ["Si", 0.0061, 0.98, 0.0046], ["Si", 0.2932, 0.1252, 0.0027], ["Si", 0.1984, 0.4094, 0.0026], ["Si", 0.5089, 0.4799, 0.004], ["Si", 0.4103, 0.7656, 0.9918], ["Si", 0.6968, 0.9111, 0.0029], ["Si", 0.6015, 0.1966, 0.002], ["Si", 0.916, 0.2654, 0.9944], ["Si", 0.7905, 0.6254, 0.9965], ["Si", 0.1007, 0.6951, 0.0017], ["Hf", 0.8271, 0.0465, 0.801], ["O", 0.9775, 0.6575, 0.4599], ["O", 0.9798, 0.27, 0.69], ["O", 0.7849, 0.9262, 0.4727], ["O", 0.8271, 0.0283, 0.7361], ["Hf", 0.034, 0.0956, 0.6519], ["O", 0.9193, 0.323, 0.9447], ["O", 0.1512, 0.5509, 0.9756], ["O", 0.2251, 0.9298, 0.8006], ["Hf", 0.2463, 0.775, 0.5731], ["O", 0.7946, 0.1153, 0.8755], ["O", 0.1095, 0.4818, 0.6742], ["O", 0.3153, 0.2684, 0.8228], ["O", 0.4977, 0.4086, 0.7691], ["Hf", 0.0525, 0.4633, 0.5949], ["O", 0.3742, 0.4851, 0.8725], ["O", 0.0419, 0.2122, 0.595], ["O", 0.329, 0.579, 0.7339], ["O", 0.1326, 0.3863, 0.5359], ["O", 0.495, 0.9453, 0.6706], ["O", 0.8153, 0.1061, 0.6395], ["O", 0.744, 0.5947, 0.483], ["O", 0.5512, 0.339, 0.9753], ["Hf", 0.081, 0.7928, 0.8333], ["O", 0.7531, 0.5412, 0.7341], ["O", 0.9608, 0.1086, 0.9745], ["O", 0.9138, 0.8721, 0.8125], ["O", 0.4261, 0.8634, 0.8604], ["Hf", 0.5387, 0.7709, 0.6322], ["Hf", 0.4547, 0.8887, 0.7935], ["Hf", 0.194, 0.1395, 0.7846], ["Hf", 0.9655, 0.229, 0.8869], ["O", 0.5873, 0.1784, 0.7118], ["Hf", 0.3058, 0.9668, 0.9029], ["O", 0.9006, 0.5719, 0.6348], ["Hf", 0.8884, 0.7735, 0.6131], ["O", 0.4639, 0.14, 0.8878], ["O", 0.0063, 0.1534, 0.8158], ["Al", 0.0292, 0.5049, 0.8517], ["O", 0.1821, 0.0697, 0.462], ["Al", 0.1496, 0.3238, 0.706], ["O", 0.1782, 0.1232, 0.7153], ["Al", 0.8142, 0.0028, 0.5243], ["O", 0.8737, 0.411, 0.862], ["O", 0.3187, 0.718, 0.633], ["Al", 0.8119, 0.5613, 0.8943], ["O", 0.3109, 0.437, 0.4621], ["Hf", 0.6812, 0.5297, 0.5424], ["O", 0.3283, 0.3263, 0.6859], ["Hf", 0.4663, 0.6667, 0.8803], ["Hf", 0.3125, 0.4791, 0.7942], ["O", 0.8777, 0.8834, 0.5602], ["O", 0.4474, 0.8766, 0.5793], ["O", 0.0152, 0.8964, 0.6465], ["O", 0.5314, 0.8456, 0.4599], ["Hf", 0.5601, 0.602, 0.7408], ["Hf", 0.3903, 0.1255, 0.6872], ["O", 0.2503, 0.7557, 0.4593], ["Hf", 0.3111, 0.2925, 0.888], ["O", 0.202, 0.98, 0.5549], ["O", 0.5255, 0.4769, 0.4923], ["Al", 0.545, 0.2351, 0.766], ["Hf", 0.3505, 0.4332, 0.5408], ["O", 0.1717, 0.1334, 0.8938], ["O", 0.7261, 0.3646, 0.6545], ["O", 0.1237, 0.3808, 0.8788], ["O", 0.3303, 0.0157, 0.9666], ["O", 0.3928, 0.7982, 0.9381], ["O", 0.3285, 0.2124, 0.5391], ["O", 0.7476, 0.2524, 0.4582], ["O", 0.956, 0.6544, 0.8734], ["O", 0.443, 0.6624, 0.8087], ["O", 0.8294, 0.4088, 0.5656], ["O", 0.6689, 0.6825, 0.5852], ["O", 0.5173, 0.1692, 0.6246], ["O", 0.266, 0.4534, 0.6039], ["O", 0.409, 0.0951, 0.7633], ["O", 0.6483, 0.0532, 0.976], ["O", 0.2572, 0.0816, 0.6349], ["O", 0.8102, 0.5422, 0.9521], ["Hf", 0.1222, 0.1706, 0.535], ["O", 0.5657, 0.8056, 0.7459], ["O", 0.0681, 0.6653, 0.579], ["Hf", 0.701, 0.0178, 0.6859], ["O", 0.7434, 0.7768, 0.9751], ["O", 0.6625, 0.2121, 0.8083], ["O", 0.0535, 0.8407, 0.9775], ["O", 0.5452, 0.3978, 0.5711], ["Al", 0.6195, 0.117, 0.8578], ["Hf", 0.6947, 0.2561, 0.5991], ["O", 0.465, 0.6082, 0.9734], ["O", 0.7297, 0.8299, 0.6553], ["O", 0.7045, 0.1205, 0.5484], ["Hf", 0.3164, 0.5345, 0.6674], ["O", 0.1665, 0.3521, 0.7632], ["O", 0.0403, 0.3434, 0.4572], ["O", 0.6537, 0.6273, 0.8805], ["O", 0.1489, 0.8516, 0.8899], ["O", 0.5227, 0.6013, 0.6737], ["O", 0.4576, 0.1518, 0.4584], ["Hf", 0.3889, 0.0701, 0.5838], ["O", 0.9675, 0.0759, 0.4951], ["Hf", 0.8641, 0.4529, 0.6871], ["O", 0.626, 0.9681, 0.8211], ["O", 0.2527, 0.2736, 0.9731], ["O", 0.1401, 0.5948, 0.8148], ["O", 0.3359, 0.6367, 0.5377]]}, "definitions": "The barrier for holes is the channel's valence edge less the insulator's, and that for electrons is the insulator's conduction edge less the channel's. By our own rule, the glass's valence edge passes over one filled level for every 20 anions, which in oxides usually puts it 0.2 to 0.7 eV under the highest, and with nitrogen can put it further. Its conduction edge passes over up to as many empty levels that are spread over fewer than ten atoms.", "run_times": ["r²SCAN and HSE06 on the channel's crystal in our DFT code (8 atoms): 9 s on 16 vCPUs (AMD EPYC).", "melt, quench and vibrations of the glass with PET-MAD, 6 runs (116 atoms): 1,861 to 2,797 s each on 4 vCPUs (AMD EPYC).", "r²SCAN relaxation of the glass in our DFT code, 6 runs (116 atoms): 190 to 754 s each on 16 vCPUs (AMD EPYC, Intel Xeon).", "levels of the glass in our DFT code, once with HSE06 and twice with dielectric-dependent PBE0, 6 runs (116 atoms): 586 to 992 s each on 16 vCPUs (AMD EPYC, Intel Xeon).", "melt and quench of the insulator on the channel with PET-MAD, 10 runs (237 atoms): 567 to 1,120 s each on 16 vCPUs (AMD EPYC, Intel Xeon).", "r²SCAN relaxation of the stack in our DFT code, 10 runs (237 atoms): 98 to 261 s each on 16 vCPUs (AMD EPYC, Intel Xeon)."]}